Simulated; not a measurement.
{"formula": "ZnO", "space_group": "P6_3mc", "property": "a dopant's or impurity's charge states, levels and formation energy", "of": {"defect": "Pt on Zn's site"}, "series": ["Guests on Zn's site in ZnO (P6_3mc)", "Pt on Zn's site in different crystals"], "results": {"r²SCAN": {"method": {"name": "r²SCAN supercell at one k-point, searched from several starting structures in PBEsol, corrected for its size, and set against HSE06's band edges, with the energies of the states that are stable or nearly so from a larger supercell of 140 atoms", "program": "VASP 6.6.1 for the supercells and the alignment of the band edges, and our DFT code for the host's permittivities, gap in HSE06 and competing phases, with our own scripts for the search, the relaxations and the size correction", "known_error": "As it's run here, against 33 measured levels of 4d and 5d metals on a site (21 in Si or Ge), this method was 0.18 eV off on average, or 14% of the gap (35% at worst), and mostly too high, where guessing mid-gap is 26% off. Any that it didn't find in the gap (5) count as at its edge. That passed our mark. The tests of the method as it's run here weren't blind: the calculation, and our rules for which values count, were refined after results on those cases had been seen, though nothing was fitted to them. Formation energies were checked only for 8 interstitial 3d metals in Si, and were 0.43 eV (16%) from measured ones on average, and mostly too low.", "formation_energies": "They are VASP's, all lowered by 0.10 eV, which is our DFT code's difference from it on single points at a charge of +1, each with its own elements. That is because VASP's PAW files here are lighter."}, "values": {"host_band_gap_in_HSE06_eV": 2.54, "stable_charges": [3, 2, 1, 0, -1], "transition_levels": [{"charges": "+3/+2", "above_valence_band_eV": 0.14, "below_conduction_band_eV": 2.4}, {"charges": "+2/+1", "above_valence_band_eV": 0.87, "below_conduction_band_eV": 1.67}, {"charges": "+1/0", "above_valence_band_eV": 1.77, "below_conduction_band_eV": 0.78}, {"charges": "0/-1", "above_valence_band_eV": 2.37, "below_conduction_band_eV": 0.17}], "formation_energy_with_fermi_level_at_valence_band_top_eV": {"+3": 0.28, "+2": 0.43, "+1": 1.3, "0": 3.06, "-1": 5.43, "-2": 8.37}, "formation_energy_with_fermi_level_in_mid_gap_eV": 2.57, "growth_for_these_energies": {"favours_the_defect": "most", "chemical_potentials_from_elements_at_0_K_eV": {"Pt": 0.0, "Zn": -2.18}, "in_equilibrium_with": ["O₂ gas at 1000 K and 1 bar", "elemental Pt"]}, "unpaired_electrons": {"+3": 1, "+2": null, "+1": null, "0": 2, "-1": 1}, "capture_of_a_carrier": {"charge_before": 2, "captures": "electron", "zero_phonon_line_eV": 1.67, "relaxation_energy_eV": 0.83, "mean_phonon_energy_meV": 52, "huang_rhys_factor": 16.1, "classical_barrier_to_nonradiative_capture_eV": 0.21, "emission_peak_if_radiative_eV": 0.84, "emission_width_at_300_K_eV": 0.56}}, "bader_charges": {"method": "Bader's partition of r²SCAN's density in our DFT code, on VASP's structures and spins, in units of e. They are usually much smaller than formal charges.", "by_the_cell's_charge": {"+3": {"guest": 1.55, "atom_that_it_replaces": 1.29, "nearest_neighbours": [{"element": "O", "count": 5, "mean_charge": -1.06, "in_the_perfect_crystal": -1.29}]}, "+2": {"guest": 1.41, "atom_that_it_replaces": 1.29, "nearest_neighbours": [{"element": "O", "count": 5, "mean_charge": -1.1, "in_the_perfect_crystal": -1.29}]}, "+1": {"guest": 1.14, "atom_that_it_replaces": 1.29, "nearest_neighbours": [{"element": "O", "count": 5, "mean_charge": -1.16, "in_the_perfect_crystal": -1.29}]}, "0": {"guest": 0.72, "atom_that_it_replaces": 1.29, "nearest_neighbours": [{"element": "O", "count": 4, "mean_charge": -1.17, "in_the_perfect_crystal": -1.29}]}, "−1": {"guest": 0.34, "atom_that_it_replaces": 1.29, "nearest_neighbours": [{"element": "O", "count": 3, "mean_charge": -1.19, "in_the_perfect_crystal": -1.29}]}}}, "second_code": {"method": "Our DFT code repeated the stable states in r²SCAN as single points on VASP's structures and spins, with its own PAW files and its own energies of the elements. It then searched each for a lower electronic state, with the spin free and the atoms held. The structures, the band edges, any change in a larger supercell and any hydrogen-like estimate are taken from the first calculation, so those aren't checked.", "levels_above_valence_band": {"(+3/+2)": {"VASP_eV": 0.14, "dft_eV": 0.19, "difference_as_percent_of_the_gap": 2.0}, "(+2/+1)": {"VASP_eV": 0.87, "dft_eV": 0.91, "difference_as_percent_of_the_gap": 1.5}, "(+1/0)": {"VASP_eV": 1.77, "dft_eV": 1.85, "difference_as_percent_of_the_gap": 3.4}, "(0/−1)": {"VASP_eV": 2.37, "dft_eV": 2.38, "difference_as_percent_of_the_gap": 0.3}}, "formation_energy_from_the_elements_in_mid_gap": {"VASP_eV": 4.86, "dft_eV": 4.75, "difference_as_percent": -2.1}, "search_by_charge": {"+3": "It found no state more than 0.05 eV lower.", "+2": "It found no state more than 0.05 eV lower.", "+1": "It found no state more than 0.05 eV lower.", "0": "It found no state more than 0.05 eV lower.", "−1": "It found no state more than 0.05 eV lower."}}}, "HSE06": {"method": {"name": "HSE06 supercell at one k-point, with the atoms relaxed from where r²SCAN left them after a search in PBEsol, and corrected for its size, with r²SCAN's changes of energy in a larger supercell of 140 atoms", "program": "Our DFT code, after the semilocal runs in VASP 6.6.1, with our own scripts for the search, the relaxations and the size correction", "known_error": "As it's run here, against 33 measured levels of 4d and 5d metals on a site (21 in Si or Ge), this method was 0.12 eV off on average, or 10% of the gap (32% at worst), and mostly too high, where guessing mid-gap is 26% off. Any that it didn't find in the gap (6) count as at its edge. That passed our mark. The tests of the method as it's run here weren't blind: the calculation, and our rules for which values count, were refined after results on those cases had been seen, though nothing was fitted to them."}, "values": {"host_band_gap_eV": 2.54, "stable_charges": [2, 1, 0, -1], "transition_levels": [{"charges": "+2/+1", "above_valence_band_eV": 0.73, "below_conduction_band_eV": 1.81}, {"charges": "+1/0", "above_valence_band_eV": 1.93, "below_conduction_band_eV": 0.61}, {"charges": "0/-1", "above_valence_band_eV": 2.38, "below_conduction_band_eV": 0.16}], "capture_of_a_carrier": {"charge_before": 2, "captures": "electron", "zero_phonon_line_eV": 1.81, "relaxation_energy_eV": 0.99, "mean_phonon_energy_meV": 60, "huang_rhys_factor": null, "classical_barrier_to_nonradiative_capture_eV": 0.17, "emission_peak_if_radiative_eV": 0.82, "emission_width_at_300_K_eV": 0.63}}}, "DD-RSH-CAM": {"method": {"name": "DD-RSH-CAM supercell at one k-point, with the atoms relaxed from where r²SCAN left them after a search in PBEsol, and corrected for its size, with r²SCAN's changes of energy in a larger supercell of 140 atoms", "program": "Our DFT code, after the semilocal runs in VASP 6.6.1, with our own scripts for the search, the relaxations and the size correction", "known_error": "As it's run here, against 31 measured levels of 4d and 5d metals on a site (21 in Si or Ge), this method was 0.17 eV off on average, or 13% of the gap (32% at worst), and mostly too high, where guessing mid-gap is 25% off. Any that it didn't find in the gap (6) count as at its edge. That passed our mark. It gave no value for 2 more. The tests of the method as it's run here weren't blind: the calculation, and our rules for which values count, were refined after results on those cases had been seen, though nothing was fitted to them."}, "values": {"host_band_gap_eV": 3.94, "stable_charges": [3, 2, 1, 0, -1], "transition_levels": [{"charges": "+3/+2", "above_valence_band_eV": 0.43, "below_conduction_band_eV": 3.52}, {"charges": "+2/+1", "above_valence_band_eV": 1.63, "below_conduction_band_eV": 2.31}, {"charges": "+1/0", "above_valence_band_eV": 2.8, "below_conduction_band_eV": 1.14}, {"charges": "0/-1", "above_valence_band_eV": 3.51, "below_conduction_band_eV": 0.43}], "capture_of_a_carrier": {"charge_before": 2, "captures": "electron", "zero_phonon_line_eV": 2.31, "relaxation_energy_eV": 1.03, "mean_phonon_energy_meV": 64, "huang_rhys_factor": null, "classical_barrier_to_nonradiative_capture_eV": 0.39, "emission_peak_if_radiative_eV": 1.27, "emission_width_at_300_K_eV": 0.66}}}}, "agreement": "The functionals r²SCAN, HSE06 and DD-RSH-CAM agree that this defect can turn positive (a donor level) or negative (an acceptor level), but not on its charges: in r²SCAN and DD-RSH-CAM it is stable at a charge of +3, +2, +1, 0 and −1; in HSE06 at +2, +1, 0 and −1. A level counts here however deep it is, and needn't dope the crystal. Of the levels that can be compared, (+2/+1) differs most: r²SCAN, HSE06 and DD-RSH-CAM put it 34%, 29% and 41% of the way up their gaps, and differ by 12% of the gap. These results aren't independent: the hybrids start from r²SCAN's structures and spins, or from each other's, and try no other charge, and r²SCAN takes HSE06's band edges.", "formation_energy_from_the_elements_in_mid_gap": {"about": "The guest comes from its element at 0 K, and any atom that it replaces returns to its own, so no compound limits their chemical potentials. The Fermi level is in the middle of HSE06's gap, and each method has its own lowest charge there. The elements have r²SCAN's structures and magnetic orders in each method, but for weak moments and moves worth under 0.05 eV, and any change that r²SCAN found in a larger supercell is added in each. Unless it's noted otherwise, the r²SCAN and rev-vdW-DF2 values are VASP's, shifted by our DFT code's difference from it on single points in r²SCAN. The HSE06 value comes from the same code and supercells as its levels, with no dispersion forces. The rev-vdW-DF2 value comes from single points in VASP on r²SCAN's structures and spins, at each charge within 0.5 eV of the lowest in r²SCAN. HSE06's and rev-vdW-DF2's formation energies haven't been checked against measurements. HSE06's value rests on elemental Pt, and a hybrid is poorly suited to a metal with partly filled d bands.", "r²SCAN": {"program": "VASP, shifted towards our DFT code", "charge": 1, "energy_eV": 4.75}, "HSE06": {"program": "our DFT code", "charge": 1, "energy_eV": 4.74, "by_charge_with_fermi_level_at_valence_band_top_eV": {"+2": 2.73, "+1": 3.46, "0": 5.39, "−1": 7.78}}, "rev-vdW-DF2": {"program": "VASP, shifted towards our DFT code", "charge": 1, "energy_eV": 4.69}, "agreement": {"on_the_sign": "they agree", "spread_eV": 0.06, "spread_as_percent_of_the_mean_size": 1}}, "explaining_quantities": {"about": "These are for the first supercell, and the charges that came out stable, except those whose energy is only an estimate. Each functional relaxes from the last one's structure, and stops once it's predicted to gain under 8 meV more (16 in r²SCAN, after its first step), so distances may be a few hundredths of an Å off its own minimum, or still the last one's. One k-point can split bonds that should be equal, by as much as 6% for a soft centre in a narrow gap, and so a splitting of that size doesn't show a real distortion. A guest's move off its site may be false too. Orbitals are Kohn–Sham ones at the supercell's one k-point, which misses the band edges, and count from that functional's own valence-band top with no correction for the cell's charge, so they aren't transition levels. The nearest atoms needn't all be bonded.", "host_band_edges_on_r²SCAN's_structure_with_the_mean_potentials_aligned": {"r²SCAN": {"valence_band_top_eV": 0.0, "conduction_band_bottom_eV": 1.23}, "HSE06": {"valence_band_top_eV": -0.91, "conduction_band_bottom_eV": 1.63}}, "host_static_permittivity_in_r²SCAN_principal_values": [8.8, 8.8, 9.7], "r²SCAN": {"moments_and_shares": "within VASP's atomic spheres", "nearest_atoms_of_the_replaced_atom_Å": {"O": [1.97, 1.97, 1.97, 1.98]}, "by_charge": {"+3": {"nearest_atoms_Å": {"O": [1.94, 1.98, 1.99, 2.06, 2.07]}, "guest_off_its_site_Å": 0.35, "largest_move_of_a_host_atom_Å": 0.89, "the_cell's_moment_μB": 1, "moment_on_the_guest_μB": 0.27, "highest_filled_orbital": {"eV": -0.17, "percent_on_the_guest": 2}, "lowest_empty_orbital": {"eV": 0.0, "percent_on_the_guest": 29}}, "+2": {"is_settled": false, "nearest_atoms_Å": {"O": [2.01, 2.02, 2.06, 2.07, 2.08]}, "guest_off_its_site_Å": 0.28, "largest_move_of_a_host_atom_Å": 0.89, "the_cell's_moment_μB": 2, "moment_on_the_guest_μB": 0.97, "highest_filled_orbital": {"eV": -0.09, "percent_on_the_guest": 19}, "lowest_empty_orbital": {"eV": 0.65, "percent_on_the_guest": 54}}, "+1": {"is_settled": false, "nearest_atoms_Å": {"O": [2.04, 2.05, 2.08, 2.13, 2.23]}, "guest_off_its_site_Å": 0.44, "largest_move_of_a_host_atom_Å": 0.85, "the_cell's_moment_μB": 1, "moment_on_the_guest_μB": 0.54, "highest_filled_orbital": {"eV": 0.35, "percent_on_the_guest": 50}, "lowest_empty_orbital": {"eV": 1.49, "percent_on_the_guest": 55}}, "0": {"nearest_atoms_Å": {"O": [2.04, 2.11, 2.25, 2.26]}, "guest_off_its_site_Å": 0.54, "largest_move_of_a_host_atom_Å": 0.48, "the_cell's_moment_μB": 2, "moment_on_the_guest_μB": 1.11, "highest_filled_orbital": {"eV": 0.58, "percent_on_the_guest": 56}, "lowest_empty_orbital": {"eV": 1.54, "percent_on_the_guest": 64}}, "-1": {"nearest_atoms_Å": {"O": [2.05, 2.05, 2.34], "Zn": [2.66]}, "guest_off_its_site_Å": 0.82, "largest_move_of_a_host_atom_Å": 0.43, "the_cell's_moment_μB": 1, "moment_on_the_guest_μB": 0.55, "highest_filled_orbital": {"eV": 0.85, "percent_on_the_guest": 44}, "lowest_empty_orbital": {"eV": 1.78, "percent_on_the_guest": 48}}}}, "HSE06": {"moments_and_shares": "Hirshfeld's and Voronoi's, in our DFT code", "nearest_atoms_of_the_replaced_atom_Å": {"O": [1.97, 1.97, 1.97, 1.98]}, "by_charge": {"+2": {"nearest_atoms_Å": {"O": [1.99, 2.0, 2.03, 2.03, 2.04]}, "guest_off_its_site_Å": 0.29, "largest_move_of_a_host_atom_Å": 0.92, "the_cell's_moment_μB": 2, "moment_on_the_guest_μB": 1.06, "highest_filled_orbital": {"eV": -0.05, "percent_on_the_guest": 22}, "lowest_empty_orbital": {"eV": 2.06, "percent_on_the_guest": 50}}, "+1": {"nearest_atoms_Å": {"O": [2.02, 2.03, 2.04, 2.09, 2.21]}, "guest_off_its_site_Å": 0.43, "largest_move_of_a_host_atom_Å": 0.88, "the_cell's_moment_μB": 1, "moment_on_the_guest_μB": 0.59, "highest_filled_orbital": {"eV": 0.5, "percent_on_the_guest": 45}, "lowest_empty_orbital": {"eV": 2.93, "percent_on_the_guest": 44}}, "0": {"nearest_atoms_Å": {"O": [2.04, 2.11, 2.22, 2.22]}, "guest_off_its_site_Å": 0.47, "largest_move_of_a_host_atom_Å": 0.41, "the_cell's_moment_μB": 2, "moment_on_the_guest_μB": 1.27, "highest_filled_orbital": {"eV": 0.91, "percent_on_the_guest": 52}, "lowest_empty_orbital": {"eV": 3.12, "percent_on_the_guest": 33}}, "-1": {"nearest_atoms_Å": {"O": [2.02, 2.03, 2.34], "Zn": [2.68]}, "guest_off_its_site_Å": 0.81, "largest_move_of_a_host_atom_Å": 0.4, "the_cell's_moment_μB": 1, "moment_on_the_guest_μB": 0.61, "highest_filled_orbital": {"eV": 1.36, "percent_on_the_guest": 42}, "lowest_empty_orbital": {"eV": 3.19, "percent_on_the_guest": 28}}}}, "DD-RSH-CAM": {"moments_and_shares": "Hirshfeld's and Voronoi's, in our DFT code", "nearest_atoms_of_the_replaced_atom_Å": {"O": [1.97, 1.97, 1.97, 1.98]}, "by_charge": {"+3": {"nearest_atoms_Å": {"O": [1.87, 1.89, 1.89, 2.0, 2.01]}, "guest_off_its_site_Å": 0.32, "largest_move_of_a_host_atom_Å": 0.93, "the_cell's_moment_μB": 1, "moment_on_the_guest_μB": 0.45, "highest_filled_orbital": {"eV": -0.23, "percent_on_the_guest": 1}, "lowest_empty_orbital": {"eV": 2.85, "percent_on_the_guest": 43}}, "+2": {"nearest_atoms_Å": {"O": [1.98, 1.99, 2.01, 2.03, 2.03]}, "guest_off_its_site_Å": 0.28, "largest_move_of_a_host_atom_Å": 0.93, "the_cell's_moment_μB": 2, "moment_on_the_guest_μB": 1.08, "highest_filled_orbital": {"eV": -0.09, "percent_on_the_guest": 22}, "lowest_empty_orbital": {"eV": 3.65, "percent_on_the_guest": 51}}, "+1": {"nearest_atoms_Å": {"O": [2.02, 2.03, 2.03, 2.08, 2.2]}, "guest_off_its_site_Å": 0.42, "largest_move_of_a_host_atom_Å": 0.9, "the_cell's_moment_μB": 1, "moment_on_the_guest_μB": 0.63, "highest_filled_orbital": {"eV": 0.65, "percent_on_the_guest": 44}, "lowest_empty_orbital": {"eV": 4.53, "percent_on_the_guest": 31}}, "0": {"nearest_atoms_Å": {"O": [2.08, 2.13, 2.19, 2.19]}, "guest_off_its_site_Å": 0.35, "largest_move_of_a_host_atom_Å": 0.36, "the_cell's_moment_μB": 2, "moment_on_the_guest_μB": 1.4, "highest_filled_orbital": {"eV": 1.22, "percent_on_the_guest": 53}, "lowest_empty_orbital": {"eV": 4.68, "percent_on_the_guest": 13}}, "-1": {"nearest_atoms_Å": {"O": [2.02, 2.03, 2.36], "Zn": [2.71]}, "guest_off_its_site_Å": 0.79, "largest_move_of_a_host_atom_Å": 0.39, "the_cell's_moment_μB": 1, "moment_on_the_guest_μB": 0.67, "highest_filled_orbital": {"eV": 1.79, "percent_on_the_guest": 48}, "lowest_empty_orbital": {"eV": 4.7, "percent_on_the_guest": 18}}}}}, "structure": {"host": {"relaxed_in": "r²SCAN", "relaxed_by": "our DFT code", "cell": {"a": 3.235, "c": 5.212}, "sites": [["Zn", "2b", "1/3", "2/3", 0], ["O", "2b", "1/3", "2/3", 0.3796]], "starting_structure": "a measured one from the Crystallography Open Database"}, "defect_in_r²SCAN": {"supercell_vectors_Å": [[9.706, 0.0, 0.0], [4.853, 8.406, 0.0], [0.0, 0.0, 10.423]], "the_16_nearest_atoms_from_the_guest_by_charge_Å": {"+3": [["O", -1.66, -0.99, -0.21], ["O", 1.84, -0.7, -0.2], ["O", 0.33, 1.95, -0.21], ["O", 0.04, 0.02, -2.06], ["O", 0.07, 0.04, 2.07], ["Zn", -1.66, -0.98, -2.35], ["Zn", 1.82, -0.87, -2.31], ["Zn", 0.17, 2.01, -2.31], ["Zn", -3.22, 0.14, 0.38], ["Zn", -1.47, -2.9, 0.39], ["Zn", -1.44, 2.94, 0.33], ["Zn", 1.83, -2.74, 0.33], ["Zn", -1.55, -0.91, 2.87], ["Zn", 1.78, -0.85, 2.82], ["Zn", 0.17, 1.96, 2.83], ["Zn", 1.95, 2.92, 0.38]], "+2, not settled": [["O", 1.68, -1.08, -0.25], ["O", -0.11, 2.0, -0.25], ["O", -0.02, -0.01, -2.06], ["O", -0.02, -0.01, 2.07], ["O", -1.79, -1.03, -0.26], ["Zn", 1.68, -1.04, -2.32], ["Zn", -0.07, 1.98, -2.33], ["Zn", -1.75, -1.01, -2.3], ["Zn", 3.27, -0.01, 0.34], ["Zn", 1.62, 2.84, 0.34], ["Zn", 1.55, -2.97, 0.35], ["Zn", -1.8, 2.84, 0.35], ["Zn", -1.69, -2.92, 0.34], ["Zn", -3.38, 0.01, 0.34], ["Zn", 1.6, -0.99, 2.83], ["Zn", -0.06, 1.89, 2.83]], "+1, not settled": [["O", -0.45, 1.98, -0.23], ["O", 1.48, -1.4, -0.22], ["O", -0.08, -0.05, -2.08], ["O", -0.13, -0.08, 2.13], ["O", -1.91, -1.13, -0.21], ["Zn", 1.53, -1.21, -2.25], ["Zn", -0.28, 1.92, -2.26], ["Zn", 1.33, 2.68, 0.35], ["Zn", 2.99, -0.22, 0.35], ["Zn", -1.83, -1.07, -2.19], ["O", 2.87, 1.64, -0.31], ["Zn", -0.26, 1.78, 2.86], ["Zn", 1.42, -1.13, 2.85], ["Zn", -2.09, 2.71, 0.43], ["Zn", -1.8, -1.05, 2.77], ["Zn", 1.3, -3.19, 0.43]], "0": [["O", -1.47, -0.85, -1.12], ["O", 0.65, 0.38, 1.97], ["O", 2.02, -0.67, -0.75], ["O", 0.43, 2.08, -0.76], ["Zn", -1.08, -0.63, 2.4], ["Zn", -2.86, 0.26, -0.19], ["Zn", -1.2, -2.61, -0.19], ["Zn", -1.18, 3.04, -0.17], ["Zn", 2.04, -2.55, -0.17], ["O", -2.76, 0.26, 1.79], ["O", -1.15, -2.52, 1.79], ["Zn", -1.22, -0.71, -3.04], ["Zn", 0.5, 2.24, 2.46], ["Zn", 2.19, -0.7, 2.46], ["Zn", 0.42, 2.06, -2.73], ["Zn", 2.0, -0.67, -2.73]], "-1": [["O", 1.34, -1.54, -0.18], ["O", -0.7, 1.93, -0.17], ["O", -2.04, -1.13, -0.16], ["Zn", 0.99, -1.2, -2.16], ["Zn", -0.58, 1.51, -2.16], ["Zn", 2.73, -0.31, 0.51], ["Zn", 1.05, 2.57, 0.51], ["O", -0.58, -0.3, 2.77], ["O", -0.6, -0.31, -2.97], ["O", 2.65, 1.57, -0.11], ["Zn", -2.14, -1.19, -2.14], ["Zn", 1.05, -1.24, 3.05], ["Zn", 1.04, -3.25, 0.58], ["Zn", -0.58, 1.58, 3.05], ["Zn", -2.32, 2.56, 0.57], ["O", 2.7, -0.3, 2.49]]}}}, "notes": {"on all the methods": ["Charges from +4 to −2 were calculated, in a supercell of 72 atoms whose images lie 9.7 Å apart. There, at one mean-value k-point, away from Γ, VASP relaxed 106 defect structures with PBEsol, and then, with r²SCAN, the best at each charge that the defect held. A relaxation stops, often at its first step in the second functional, once it is predicted to gain under 4 meV more in the first or 8 meV in the second (16 after its first step), and that gain is counted. One that runs out of steps may have up to 50 meV left. The size correction (after Kumagai and Oba) uses a static permittivity of 8.8 to 9.7 by axis. Of the structures in PBEsol, 64 began from random distortions, at charges of +3, +2, +1, 0, −1 and −2, and eight of these came to no usable end. Where PBEsol left other forms near the best there, the lowest few were relaxed in r²SCAN too. Last, twelve in PBEsol began from the best structure of a nearby charge. That stage found no clearly lower state that is counted. Since the first supercell's size can decide between close structures, one more of them, at a charge of −1, was relaxed in r²SCAN in a larger one too. No clearly lower state came of that.", "Only the nearest neighbours are listed, so longer bonds may be left out.", "Every value leaves out spin–orbit coupling, which in r²SCAN narrows the host's gap by 0.02 eV (2%). It is strong in the 5d shell of Pt, so any level or spin that involves that shell is less sure.", "The host was relaxed with its symmetry kept. On a coarser k-mesh that both codes took, VASP's gap with the supercell's PAW files differs from our DFT code's in HSE06 by −0.058 eV (−2.3%), and in DD-RSH-CAM by −0.083 eV (−2.1%). The conduction-band bottom is set by our DFT code's gap, so depths below it from VASP's cells would change by as much against VASP's own.", "DD-RSH-CAM's share of exact exchange comes from the electronic permittivity in r²SCAN, and wasn't made self-consistent. Fitted to the screening in the random-phase approximation on r²SCAN's bands, its inverse range is 1.40 Å⁻¹.", "The search can still miss a lower structure. In 91 settled defects of a random sample, twelve further random starting structures at each charge that they held lowered the least energy at some Fermi level by over 0.1 eV in 11, in r²SCAN's first supercell. The median of those falls was 0.4 eV (17% of the gap), and the largest 1.9 eV. Counting unstable charges too, 27 of 424 states fell by over 0.1 eV. This record's values include no such further random structures.", "To scale any error here, 0.1 eV is 3.9% of this crystal's gap in HSE06. The tests and other runs of ours that the methods' notes cite mostly used earlier builds of the programs."], "on r²SCAN": ["Aligned by the mean electrostatic potential, HSE06's valence-band top lies 0.92 eV below r²SCAN's, and its conduction-band bottom 0.40 eV above r²SCAN's, whose gap is 1.23 eV with the supercell's settings. Unless it is said below, a deep level stays put while those edges move, so its depth changes by that edge's shift.", "With r²SCAN, VASP also relaxed the states that are stable or nearly so in a larger supercell, of 140 atoms whose images lie 12.4 Å apart, and corrected them likewise. That changed their energies by −0.33 eV at +3, −0.17 eV at +2, −0.06 eV at +1, +0.04 eV at 0 and +0.09 eV at −1. The results include those changes, while the structures and the relaxation that follows a capture are the first cell's. Any other charge takes the change of the nearest one that was repeated. Counting from the valence-band top, the first cell alone gave (+2/+1) at 0.76 eV; (+1/0) at 1.67 eV; (0/−1) at 2.31 eV. A still larger cell might move (+3/+2) and (+2/+1) by up to as much again, either way.", "At a charge of +2, with two unpaired electrons and 51% of the atoms' spin on one Pt, it has 5 O at 2.01 to 2.08 Å, where Zn had 4 O at 1.97 Å, and lies 0.3 Å off the site, and one O atom has moved 0.9 Å towards the defect's site. At a charge of +1, with one unpaired electron and 83% of the atoms' spin on one Pt and one O, it has 5 O at 2.04 to 2.23 Å, where Zn had 4 O at 1.97 Å, and lies 0.4 Å off the site, and one O atom has moved 0.8 Å towards the defect's site. At a charge of +3, with one unpaired electron and 40% of the atoms' spin on one Pt and one O, it has 5 O at 1.94 to 2.07 Å, where Zn had 4 O at 1.97 Å, and lies 0.4 Å off the site, and one O atom has moved 0.9 Å towards the defect's site. At a charge of 0, with two unpaired electrons and 61% of the atoms' spin on one Pt, it has 4 O at 2.04 to 2.26 Å, where Zn had 4 O at 1.97 Å, and lies 0.5 Å off the site. At a charge of −1, with one unpaired electron and 62% of the atoms' spin on one Pt, it has 3 O at 2.05 to 2.34 Å, where Zn had 4 O at 1.97 Å (of which 1 O is now 2.85 Å away), and lies 0.8 Å off the site.", "At a charge of +2 the defect can capture an electron from the conduction-band bottom, which frees 1.67 eV. The atoms then move, by 4.7 amu^½ Å in mass-weighted distance, and give 0.83 eV to phonons, so the emission peaks at 0.84 eV. Of that relaxation, 0.23 eV is the correction for the cell's size, mostly for the ions' polarisation beyond it. The motion and its forces are only those within the cell. By the forces that set off that motion, the phonons' mean energy is 52 meV, and so the Huang–Rhys factor is 16. That makes the band 0.49 eV wide at half its height in the cold, and 0.56 eV at 300 K. The two states' parabolas cross 0.21 eV up, which is the classical barrier to capture without light. Any error in HSE06's gap passes into these energies. Stiff modes rule the phonons' mean energy, so the Huang–Rhys factor is a lower bound. This isn't the light of a transition within Pt's own d or f shells, which wasn't calculated. In our tests of an earlier version of this method in GaN, emission peaks were 0.15 to 0.9 eV too low, or 4 to 26% of its gap.", "Where Pt has a partly filled d or f shell, its levels are less sure, since r²SCAN misplaces such a shell. The spin isn't settled, since in the first supercell, with no unpaired electrons the charge of +2 lies only about 0.03 eV higher than with two; and with three unpaired electrons the charge of +1 lies only about 0.09 eV higher than with one. That near the valence-band top, and at so high a charge, (+3/+2) may not lie in the gap at all, given the error of the correction for the cell's size.", "With the Fermi level at the valence-band top, the formation energy is 2.20 eV at a charge of +4. By these runs that charge is never stable, and in a larger cell the defect may not keep it.", "O₂ is taken as no richer than at 1000 K and 1 bar, and all else is at 0 K.", "At a charge of −2, where it isn't stable, the last carriers may be the band's own, which only so small a cell holds near the defect. The size correction reaches 2.3 eV in the first supercell, so the energy at a charge of +3 is less sure. The level (+3/+2) lies inside r²SCAN's own valence band, and would leave the gap if it moved with that edge to HSE06's. The level (+2/+1) lies inside r²SCAN's own valence band, and would leave the gap if it moved with that edge to HSE06's. The level (0/−1) lies inside r²SCAN's own conduction band, and would leave the gap if it moved with that edge to HSE06's. HSE06 often makes so wide a gap too narrow, by a few tenths of an eV or, in the widest, by over 2 eV, so levels may lie further from one edge or both than is given, and one just inside the true gap may be missed. The edges' error also passes into the formation energies of charged states, and of those with a shallow or localised carrier.", "The chemical potentials rest on energies at 0 K in r²SCAN, by our DFT code, of the elements, the host and any competing phases, each relaxed within its symmetry and searched for lower magnetic states in small cells. Those phases were picked from lists of known and predicted crystals by earlier calculations and learned potentials' estimates, so one may have been missed. Unmeasured cells that seem to be only the host with a little of the guest weren't counted."], "on HSE06": ["Our DFT code then relaxed the perfect cell and ten of the defect's structures in HSE06, on the same lattice. The perfect cell's atoms moved by up to 0.01 Å, which gained 0.00 eV, and the defect's structures were given the same moves beforehand. The valence-band top and the gap of 2.54 eV are HSE06's by our DFT code for the crystal's own cell, whose atoms were relaxed likewise, but on a k-mesh and with its symmetry kept. That hardly changed the gap.", "At each structure's end our DFT code searched for a lower electronic state, with the net spin free. The atoms were held in that search, so it can miss a state that is lower only once they have moved. For the states that count it found none more than 0.03 eV lower.", "With r²SCAN, VASP also relaxed the states that are stable or nearly so in a larger supercell, of 140 atoms whose images lie 12.4 Å apart, and corrected them likewise. That changed their energies by −0.33 eV at +3, −0.17 eV at +2, −0.06 eV at +1, +0.04 eV at 0 and +0.09 eV at −1. HSE06 wasn't run in that cell, and its energies at those charges are given the same changes. A still larger cell might move a level by up to as much again, either way. Any other charge takes the change of the nearest one that was repeated.", "As the Fermi level rises through the gap, the defect's charge goes from +2 to +1, then 0, then −1. (+2/+1) lies 0.73 eV above the valence-band top and 1.81 eV below the conduction-band bottom. (+1/0) lies 1.93 eV above the valence-band top and 0.61 eV below the conduction-band bottom. (0/−1) lies 2.38 eV above the valence-band top and 0.16 eV below the conduction-band bottom.", "Counting from the valence-band top, the study from r²SCAN's energies, in the same gap, has (+3/+2) at 0.14 eV; (+2/+1) at 0.87 eV; (+1/0) at 1.77 eV; (0/−1) at 2.37 eV.", "At a charge of +2, with two unpaired electrons and 52% of the atoms' spin on one Pt, it has 5 O at 1.99 to 2.04 Å, where Zn had 4 O at 1.97 Å, and lies 0.3 Å off the site, and one O atom has moved 0.9 Å towards the defect's site. At a charge of +1, with one unpaired electron and 59% of the atoms' spin on one Pt, it has 5 O at 2.02 to 2.21 Å, where Zn had 4 O at 1.97 Å, and lies 0.4 Å off the site, and one O atom has moved 0.9 Å towards the defect's site. At a charge of 0, with two unpaired electrons and 63% of the atoms' spin on one Pt, it has 4 O at 2.04 to 2.22 Å, where Zn had 4 O at 1.97 Å, and lies 0.5 Å off the site. At a charge of −1, with one unpaired electron and 61% of the atoms' spin on one Pt, it has 3 O at 2.02 to 2.34 Å, where Zn had 4 O at 1.97 Å (of which 1 O is now 2.89 Å away), and lies 0.8 Å off the site.", "The defect's own relaxation in HSE06 gained 0.57 eV at +4, 0.26 eV at +3, 0.07 eV at +2, 0.05 eV at +1, 0.06 eV at 0, 0.04 eV at −1 and 0.05 eV at −2.", "At a charge of +2 the defect can capture an electron from the conduction-band bottom, which frees 1.81 eV. The atoms then move, by 4.9 amu^½ Å in mass-weighted distance, and give 0.99 eV to phonons, so the emission peaks at 0.82 eV. Of that relaxation, 0.25 eV is the correction for the cell's size, mostly for the ions' polarisation beyond it. The motion and its forces are only those within the cell. By the forces that set off that motion, the phonons' mean energy is 60 meV. That makes the band 0.57 eV wide at half its height in the cold, and 0.63 eV at 300 K. The two states' parabolas cross 0.17 eV up, which is the classical barrier to capture without light. Any error in HSE06's gap passes into these energies. Stiff modes rule the phonons' mean energy, and far softer ones the atoms' motion, so that Huang–Rhys factor can't be trusted. This isn't the light of a transition within Pt's own d or f shells, which wasn't calculated. This hybrid's light, as it's calculated here, wasn't checked against measurement.", "Where Pt has a partly filled d or f shell, its levels are less sure, since its starting structures and spins come from semilocal functionals, and a hybrid too can misplace such a shell.", "HSE06 often makes so wide a gap too narrow, by a few tenths of an eV or, in the widest, by over 2 eV, so levels may lie further from one edge or both than is given, and one just inside the true gap may be missed."], "on DD-RSH-CAM": ["Our DFT code then relaxed the perfect cell and ten of the defect's structures in DD-RSH-CAM, on the same lattice. The perfect cell's atoms moved by up to 0.01 Å, which gained 0.01 eV, and the defect's structures were given the same moves beforehand. The valence-band top and the gap of 3.94 eV are DD-RSH-CAM's by our DFT code for the crystal's own cell, whose atoms were relaxed likewise, but on a k-mesh and with its symmetry kept. That hardly changed the gap. DD-RSH-CAM's share of exact exchange falls from 100% at short range to 23% at long range, which is the inverse of the crystal's electronic permittivity, and is half way between at 0.3 Å.", "At each structure's end our DFT code searched for a lower electronic state, with the net spin free. The atoms were held in that search, so it can miss a state that is lower only once they have moved. For the states that count it found none more than 0.03 eV lower.", "With r²SCAN, VASP also relaxed the states that are stable or nearly so in a larger supercell, of 140 atoms whose images lie 12.4 Å apart, and corrected them likewise. That changed their energies by −0.33 eV at +3, −0.17 eV at +2, −0.06 eV at +1, +0.04 eV at 0 and +0.09 eV at −1. DD-RSH-CAM wasn't run in that cell, and its energies at those charges are given the same changes. A still larger cell might move a level by up to as much again, either way. Any other charge takes the change of the nearest one that was repeated.", "As the Fermi level rises through the gap, the defect's charge goes from +3 to +2, then +1, then 0, then −1. (+3/+2) lies 0.43 eV above the valence-band top and 3.52 eV below the conduction-band bottom. (+2/+1) lies 1.63 eV above the valence-band top and 2.31 eV below the conduction-band bottom. (+1/0) lies 2.80 eV above the valence-band top and 1.14 eV below the conduction-band bottom. (0/−1) lies 3.51 eV above the valence-band top and 0.43 eV below the conduction-band bottom.", "Counting from the valence-band top, the study from r²SCAN's energies, in HSE06's gap of 2.5 eV, has (+3/+2) at 0.14 eV; (+2/+1) at 0.87 eV; (+1/0) at 1.77 eV; (0/−1) at 2.37 eV. That puts (+3/+2) 2.40 eV, (+2/+1) 1.67 eV, (+1/0) 0.78 eV and (0/−1) 0.17 eV below HSE06's conduction-band bottom.", "At a charge of +2, with two unpaired electrons and 52% of the atoms' spin on one Pt, it has 5 O at 1.98 to 2.03 Å, where Zn had 4 O at 1.97 Å, and lies 0.3 Å off the site, and one O atom has moved 0.9 Å towards the defect's site. At a charge of +3, with one unpaired electron and 61% of the atoms' spin on one Pt and one O, it has 5 O at 1.87 to 2.01 Å, where Zn had 4 O at 1.97 Å, and lies 0.3 Å off the site, and one O atom has moved 0.9 Å towards the defect's site. At a charge of +1, with one unpaired electron and 62% of the atoms' spin on one Pt, it has 5 O at 2.02 to 2.20 Å, where Zn had 4 O at 1.97 Å, and lies 0.4 Å off the site, and one O atom has moved 0.9 Å towards the defect's site. At a charge of 0, with two unpaired electrons and 69% of the atoms' spin on one Pt, it has 4 O at 2.08 to 2.19 Å, where Zn had 4 O at 1.97 Å, and lies 0.4 Å off the site. At a charge of −1, with one unpaired electron and 67% of the atoms' spin on one Pt, it has 3 O at 2.02 to 2.36 Å, where Zn had 4 O at 1.97 Å (of which 1 O is now 2.94 Å away), and lies 0.8 Å off the site.", "The defect's own relaxation in DD-RSH-CAM gained 1.41 eV at +4, 0.48 eV at +3, 0.13 eV at +2, 0.10 eV at +1, 0.17 eV at 0, 0.09 eV at −1 and 0.12 eV at −2.", "At a charge of +2 the defect can capture an electron from the conduction-band bottom, which frees 2.31 eV. The atoms then move, by 4.5 amu^½ Å in mass-weighted distance, and give 1.03 eV to phonons, so the emission peaks at 1.27 eV. Of that relaxation, 0.26 eV is the correction for the cell's size, mostly for the ions' polarisation beyond it. The motion and its forces are only those within the cell. By the forces that set off that motion, the phonons' mean energy is 64 meV. That makes the band 0.61 eV wide at half its height in the cold, and 0.66 eV at 300 K. The two states' parabolas cross 0.39 eV up, which is the classical barrier to capture without light. Any error in DD-RSH-CAM's gap passes into these energies. Stiff modes rule the phonons' mean energy, and far softer ones the atoms' motion, so that Huang–Rhys factor can't be trusted. This isn't the light of a transition within Pt's own d or f shells, which wasn't calculated. This hybrid's light, as it's calculated here, wasn't checked against measurement.", "Where Pt has a partly filled d or f shell, its levels are less sure, since its starting structures and spins come from semilocal functionals, and a hybrid too can misplace such a shell.", "In our tests on oxides of Zn, Cd or main-group metals, DD-RSH-CAM's gap was usually wider than the measured one, in nine of them by 0.7 eV on average. So this gap may be too wide, and levels may lie nearer one edge or both than is given.", "The search can miss holes that are trapped on separate anions, and the hybrid was given a further start for them only where its notes say so, on one choice of atoms. So a state with several holes may lie lower than any here, by some tenths of an eV or more, which would move or add levels on the valence band's side."]}, "run_times": ["HSE06 single point, with a search for lower states, in our DFT code (72 atoms): 217 s on 8 vCPUs (AMD EPYC).", "HSE06 relaxation, with a search for lower states, in our DFT code (72 atoms): 137 s on 8 vCPUs (AMD EPYC).", "HSE06 band edges of the host in our DFT code (4 atoms): 7 s on 16 vCPUs (AMD EPYC).", "HSE06 relaxation of the host's own cell in our DFT code (4 atoms): 24 s on 8 vCPUs (Intel Xeon).", "HSE06 band edges of the host in our DFT code (4 atoms): 31 s on 8 vCPUs (Intel Xeon).", "HSE06 relaxation, with a search for lower states, in our DFT code, 4 runs (72 atoms): 27 to 38 s each on one H200.", "HSE06 relaxation, with a search for lower states, in our DFT code, 6 runs (72 atoms): 20 to 34 s each on one H100.", "DD-RSH-CAM single point, with a search for lower states, in our DFT code (72 atoms): 311 s on 8 vCPUs (AMD EPYC).", "DD-RSH-CAM relaxation, with a search for lower states, in our DFT code (72 atoms): 222 s on 8 vCPUs (AMD EPYC).", "DD-RSH-CAM band edges of the host in our DFT code (4 atoms): 9 s on 16 vCPUs (AMD EPYC).", "DD-RSH-CAM relaxation of the host's own cell in our DFT code (4 atoms): 46 s on 8 vCPUs (Intel Xeon).", "DD-RSH-CAM band edges of the host in our DFT code (4 atoms): 44 s on 8 vCPUs (Intel Xeon).", "DD-RSH-CAM relaxation, with a search for lower states, in our DFT code, 4 runs (72 atoms): 40 to 61 s each on one H100.", "DD-RSH-CAM relaxation, with a search for lower states, in our DFT code, 6 runs (72 atoms): 41 to 62 s each on one H200.", "HSE06 single point, with a search for lower states, in our DFT code (72 atoms): 27 s on one H100.", "DD-RSH-CAM single point, with a search for lower states, in our DFT code (72 atoms): 44 s on one H200.", "HSE06 single point of a reference in our DFT code, 2 runs (1 to 2 atoms): 17 to 28 s each on 8 vCPUs (AMD EPYC).", "r²SCAN single point, with a search for lower states, in our DFT code, 6 runs (72 atoms): 60 to 224 s each on 8 vCPUs (AMD EPYC, Intel Xeon).", "r²SCAN single point of a reference in our DFT code, 2 runs (1 to 2 atoms): 3 to 10 s each on 8 vCPUs (AMD EPYC)."]}